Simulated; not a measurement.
{"material": "amorphous SiO₂/largely crystalline HfO₂ with an oxide layer of 50% Al and 50% Lu", "family": "dipole layers between amorphous silica and largely crystalline hafnia", "design": {"dopant": "Al", "codopant": "Lu", "share": 50}, "added_cations_1e14_per_cm2": {"Al": 3.63, "Lu": 3.63}, "method": "Learned potentials made this structure. NEP89 quenched the two films, and PET-MAD relaxed them, and then, with every mass set to 25 u, melted the middle of the stack at 5000 K, held it at 3200 K for 4.5 ps, cooled it to 1400 K in 9 ps and then to 100 K, and relaxed it. r²SCAN at 500 eV (PAW, Γ point, dipole correction) then relaxed it for up to 12 steps, towards 0.12 eV/Å. Atoms tagged 0 stayed where the potentials put them, and those tagged 2 moved as one body. The undoped stacks' and crystalline oxides' values were calculated beforehand in the DFT code, with the same PAW files. A threshold shift is the vacuum step of a blank, which is the same stack with a layer of HfO₂, less this stack's.", "check_against_measurements": "This method missed its check: for six elements, differences between mean shifts were 0.32 V off, where 0.25 was allowed and predicting no change gives 0.44. That supports a large change's direction, and not its size. The other quantities are unchecked. Measured with Al alone, in other stacks: +40 mV for each 10¹⁴/cm² (Suarez-Segovia et al., IEEE Electron Device Letters), and +0.12 V for 0.56 nm of its oxide (Zheng et al., IEEE Transactions on Electron Devices, 2022). No measured shift was compared for Lu.", "limits": "There is no silicon channel, gate metal or fixed charge, and the layer was put at the interface by hand. The potentials have no explicit long-range electrostatics. PET-MAD's energies favour large dipoles more than r²SCAN's do, so it probably exaggerates differences between layers. The slab's free faces can set its gap. The melt's height is fixed by an assumed volume for each oxide, which the added thickness mostly repeats.", "note": "This is one small glass. Its step scatters from glass to glass by 0.6 to 1.2 V, depending on the layer, so only the mean of many is a prediction. A state's shares are as the DFT code divides it among the atoms, and another division would give other shares.", "zero_of_the_shifts": "The blank only adds HfO₂ to HfO₂, which should shift nothing, yet its vacuum step lies 0.26 ± 0.05 V from that of the stack with no layer, for an unknown cause. So the zero of these shifts is unsure by about that much, and those from the blank were mostly more negative than the measured ones. This layer's mean shift is negative from the blank and positive from the stack with no layer, so the calculation doesn't show which way it moves a threshold.", "threshold_shift_of_all_cells_V": {"mean": -0.135, "standard_error": 0.084, "cells": 128, "mean_from_the_stack_with_no_layer": 0.13}, "r2SCAN": {"vacuum_step_hafnia_less_silica_eV": -2.856, "slab_gap_eV": 2.995, "highest_filled_state_shares": {"O": 0.94, "Si": 0.03, "Hf": 0.0, "Lu": 0.03, "Al": 0.0}, "lowest_empty_state_shares": {"O": 0.39, "Si": 0.0, "Hf": 0.61, "Lu": 0.0, "Al": 0.0}, "threshold_shift_V": 0.929, "largest_force_left_eV_per_angstrom": 0.105, "dopants": {"Al": {"effective_coordination_number": 4.16, "oxygen_bond_angstrom": 1.768, "share_of_its_oxygens_on_Si": 0.19, "share_of_its_oxygens_on_Hf": 0.75}, "Lu": {"effective_coordination_number": 4.93, "oxygen_bond_angstrom": 2.214, "share_of_its_oxygens_on_Si": 0.61, "share_of_its_oxygens_on_Hf": 0.44}}, "Si_O_Si_bridges": 41, "oxygens_on_one_Si": 14, "O_O_bonds": 0}, "structure_from_the_learned_potentials": {"cell_angstrom": [10.5, 10.5, 29.0], "elements": "O O O O Si O O Si Si Si O O Si O O O O Si Si O O O O O Si Si O Si O O O O O Si Si Si O Si Si Si Si O O O O O O Si O O O O O O O O O O Si Si Si O O Si O O Si O O O Si O O O O O Hf O O Hf O O O O Hf O O O O O O O Hf O Hf O Hf O O Hf O O Hf Hf Hf Hf O Hf Hf O O Hf O O Hf O O O O O O Hf Hf O Hf O O O O O Hf Hf Hf O O Hf O Hf O O Hf O O O O O O Lu O Lu Lu Al O O O Lu O Al Al O Al O O O", "tags": "10110100000110001001000101100101011111111000110110010101111011101001000121111222212212211111221112221112111221121212212121112112121222221221122211111111111111111111", "positions_angstrom": [[1.862, 6.8, 10.648], [8.428, 9.501, 7.568], [1.37, 2.357, 9.636], [1.127, 8.192, 12.636], [6.46, 1.243, 6.091], [8.822, 9.071, 12.095], [7.334, 5.438, 5.808], [0.918, 10.482, 6.605], [5.293, 10.36, 8.336], [8.407, 6.592, 6.266], [3.147, 2.494, 6.174], [1.716, 3.772, 11.816], [7.63, 8.271, 11.416], [2.041, 4.934, 6.144], [6.105, 4.55, 8.058], [6.341, 0.931, 7.684], [5.09, 10.235, 9.952], [0.314, 2.493, 8.418], [7.405, 8.448, 8.263], [2.805, 0.116, 14.474], [0.814, 1.424, 7.328], [8.409, 8.034, 5.436], [5.873, 8.886, 7.874], [4.476, 4.948, 10.424], [0.693, 5.272, 7.012], [4.897, 9.627, 11.466], [6.012, 3.06, 12.506], [3.574, 0.929, 6.219], [9.287, 2.164, 8.811], [5.646, 2.827, 9.839], [3.861, 0.274, 7.695], [1.599, 9.445, 10.343], [2.281, 0.068, 5.707], [0.336, 9.362, 9.324], [3.211, 6.117, 15.169], [2.124, 8.264, 11.317], [7.42, 4.573, 14.718], [0.559, 6.52, 9.713], [9.153, 1.388, 10.262], [8.764, 5.323, 11.475], [3.28, 1.036, 13.249], [7.872, 6.982, 7.759], [10.147, 10.115, 5.657], [5.003, 0.852, 5.421], [6.194, 8.787, 11.96], [10.202, 7.888, 9.553], [0.218, 3.897, 7.677], [6.728, 2.881, 11.076], [2.183, 1.246, 12.03], [9.927, 5.966, 6.241], [1.153, 6.205, 8.24], [7.893, 6.669, 11.651], [7.592, 0.254, 5.431], [3.803, 2.522, 13.74], [3.555, 4.084, 8.185], [7.65, 1.514, 10.845], [3.671, 8.54, 11.588], [7.861, 4.1, 10.987], [1.241, 2.352, 11.281], [6.264, 4.364, 6.426], [8.968, 4.244, 14.398], [9.752, 10.434, 9.835], [10.033, 5.496, 10.462], [4.898, 4.13, 9.098], [10.141, 1.987, 11.426], [6.743, 2.852, 5.976], [3.355, 4.049, 6.559], [4.78, 6.471, 15.122], [0.94, 9.397, 7.809], [4.732, 4.597, 5.871], [8.635, 9.6, 5.958], [7.542, 8.535, 9.836], [4.559, 9.591, 21.763], [10.286, 0.602, 16.365], [2.938, 4.882, 16.198], [10.014, 8.227, 14.601], [7.093, 2.682, 19.485], [7.328, 0.844, 23.523], [2.03, 9.589, 21.557], [0.788, 2.591, 23.146], [7.327, 7.847, 23.535], [3.287, 8.003, 19.935], [7.327, 4.34, 23.529], [4.884, 4.345, 23.572], [4.411, 0.644, 17.656], [4.884, 7.839, 23.574], [4.563, 2.593, 21.758], [8.506, 7.661, 19.717], [5.909, 1.032, 19.102], [8.421, 4.356, 19.9], [6.006, 7.741, 19.855], [7.304, 7.669, 15.714], [6.032, 2.592, 23.152], [9.806, 9.59, 21.766], [8.6, 9.041, 15.991], [2.756, 4.355, 19.762], [4.165, 4.492, 17.737], [4.885, 0.843, 23.574], [7.278, 6.1, 21.574], [6.031, 9.591, 23.155], [2.697, 5.646, 13.669], [8.334, 2.667, 17.812], [9.562, 1.04, 18.181], [0.782, 6.092, 23.148], [2.001, 2.43, 19.401], [1.969, 9.647, 19.419], [2.6, 9.997, 17.523], [3.444, 7.841, 22.043], [6.027, 6.092, 23.155], [9.177, 2.677, 14.37], [8.108, 9.964, 17.857], [8.691, 7.843, 22.056], [5.631, 6.304, 17.849], [7.277, 9.593, 21.57], [7.056, 5.997, 19.407], [4.561, 6.093, 21.755], [10.14, 4.345, 23.576], [8.106, 0.09, 14.902], [2.081, 7.844, 23.521], [5.289, 1.12, 16.07], [9.807, 6.095, 21.762], [1.92, 6.285, 19.502], [6.861, 9.643, 19.39], [0.643, 0.663, 19.389], [3.447, 4.342, 22.04], [3.438, 2.533, 17.98], [8.37, 0.906, 19.943], [2.034, 2.594, 21.557], [0.771, 8.016, 19.649], [2.081, 4.338, 23.514], [6.485, 5.929, 15.988], [3.449, 0.842, 22.04], [8.695, 4.343, 22.055], [10.14, 0.843, 23.575], [9.81, 2.595, 21.762], [0.786, 9.589, 23.147], [9.955, 4.88, 15.585], [8.698, 0.842, 22.052], [2.08, 0.839, 23.511], [0.21, 0.153, 13.82], [9.584, 4.388, 17.605], [2.031, 6.098, 21.561], [10.138, 7.84, 23.579], [7.283, 2.597, 21.568], [5.526, 4.008, 16.386], [10.168, 8.43, 17.208], [4.578, 0.327, 12.498], [5.767, 2.618, 14.694], [8.05, 5.675, 17.61], [3.656, 4.275, 12.257], [0.67, 6.464, 14.06], [9.551, 1.042, 14.74], [5.796, 4.209, 19.329], [9.463, 5.08, 13.025], [2.125, 7.35, 15.424], [1.458, 9.546, 15.613], [3.312, 6.432, 18.16], [10.184, 9.196, 13.096], [4.636, 7.64, 18.674], [0.166, 5.844, 18.521], [9.906, 7.531, 18.645], [5.18, 9.271, 18.134], [0.373, 2.94, 18.305], [3.197, 0.772, 19.91]]}, "structure_after_r2SCAN": {"cell_angstrom": [10.5, 10.5, 29.0], "elements": "O O O O Si O O Si Si Si O O Si O O O O Si Si O O O O O Si Si O Si O O O O O Si Si Si O Si Si Si Si O O O O O O Si O O O O O O O O O O Si Si Si O O Si O O Si O O O Si O O O O O Hf O O Hf O O O O Hf O O O O O O O Hf O Hf O Hf O O Hf O O Hf Hf Hf Hf O Hf Hf O O Hf O O Hf O O O O O O Hf Hf O Hf O O O O O Hf Hf Hf O O Hf O Hf O O Hf O O O O O O Lu O Lu Lu Al O O O Lu O Al Al O Al O O O", "tags": "10110100000110001001000101100101011111111000110110010101111011101001000121111222212212211111221112221112111221121212212121112112121222221221122211111111111111111111", "positions_angstrom": [[1.869, 6.826, 10.633], [8.428, 9.501, 7.568], [1.379, 2.381, 9.625], [1.143, 8.276, 12.563], [6.46, 1.243, 6.091], [8.81, 9.015, 12.051], [7.334, 5.438, 5.808], [0.918, 10.482, 6.605], [5.293, 10.36, 8.336], [8.407, 6.592, 6.266], [3.147, 2.494, 6.174], [1.689, 3.837, 11.79], [7.595, 8.259, 11.382], [2.041, 4.934, 6.144], [6.105, 4.55, 8.058], [6.341, 0.931, 7.684], [5.11, 10.258, 9.954], [0.314, 2.493, 8.418], [7.405, 8.448, 8.263], [2.841, 0.261, 14.435], [0.814, 1.424, 7.328], [8.409, 8.034, 5.436], [5.873, 8.886, 7.874], [4.513, 5.0, 10.393], [0.693, 5.272, 7.012], [4.92, 9.657, 11.46], [6.073, 3.135, 12.42], [3.574, 0.929, 6.219], [9.287, 2.164, 8.811], [5.609, 2.806, 9.815], [3.861, 0.274, 7.695], [1.651, 9.484, 10.289], [2.281, 0.068, 5.707], [0.352, 9.393, 9.318], [3.175, 6.271, 14.983], [2.158, 8.303, 11.262], [7.412, 4.763, 14.508], [0.566, 6.555, 9.688], [9.164, 1.404, 10.26], [8.728, 5.345, 11.325], [3.343, 1.135, 13.191], [7.872, 6.982, 7.759], [10.147, 10.115, 5.657], [5.003, 0.852, 5.421], [6.189, 8.791, 11.974], [10.218, 7.926, 9.57], [0.218, 3.897, 7.677], [6.746, 2.884, 10.99], [2.254, 1.333, 11.971], [9.927, 5.966, 6.241], [1.153, 6.205, 8.24], [7.805, 6.645, 11.552], [7.592, 0.254, 5.431], [3.869, 2.626, 13.659], [3.555, 4.084, 8.185], [7.655, 1.509, 10.828], [3.691, 8.576, 11.581], [7.868, 4.099, 10.831], [1.247, 2.402, 11.258], [6.264, 4.364, 6.426], [8.943, 4.37, 14.22], [9.779, 10.45, 9.871], [10.014, 5.519, 10.353], [4.898, 4.13, 9.098], [10.15, 2.027, 11.422], [6.743, 2.852, 5.976], [3.355, 4.049, 6.559], [4.738, 6.631, 14.918], [0.94, 9.397, 7.809], [4.732, 4.597, 5.871], [8.635, 9.6, 5.958], [7.532, 8.575, 9.824], [4.524, 9.78, 21.459], [10.248, 0.808, 16.101], [2.909, 4.998, 15.968], [10.017, 8.332, 14.485], [7.041, 2.847, 19.184], [7.293, 1.033, 23.219], [1.995, 9.778, 21.253], [0.753, 2.78, 22.841], [7.293, 8.036, 23.231], [3.257, 8.188, 19.639], [7.293, 4.529, 23.225], [4.85, 4.534, 23.268], [4.364, 0.794, 17.382], [4.85, 8.028, 23.27], [4.528, 2.782, 21.454], [8.476, 7.864, 19.444], [5.85, 1.21, 18.85], [8.42, 4.532, 19.584], [5.963, 7.924, 19.588], [7.271, 7.858, 15.504], [5.998, 2.781, 22.848], [9.772, 9.779, 21.462], [8.571, 9.225, 15.745], [2.727, 4.534, 19.47], [4.147, 4.65, 17.482], [4.851, 1.032, 23.27], [7.244, 6.289, 21.27], [5.997, 9.78, 22.851], [2.659, 5.802, 13.494], [8.272, 2.832, 17.522], [9.525, 1.219, 17.893], [0.748, 6.281, 22.844], [1.968, 2.601, 19.102], [1.89, 9.814, 19.133], [2.568, 10.132, 17.28], [3.41, 8.03, 21.739], [5.992, 6.281, 22.851], [9.073, 2.799, 14.178], [8.048, 10.168, 17.575], [8.657, 8.032, 21.752], [5.604, 6.486, 17.595], [7.243, 9.782, 21.266], [7.013, 6.191, 19.121], [4.527, 6.282, 21.451], [10.105, 4.534, 23.272], [8.103, 0.222, 14.606], [2.046, 8.034, 23.217], [5.374, 1.24, 15.888], [9.773, 6.284, 21.458], [1.897, 6.461, 19.196], [6.815, 9.83, 19.098], [0.602, 0.846, 19.105], [3.413, 4.532, 21.736], [3.407, 2.693, 17.701], [8.331, 1.102, 19.658], [2.0, 2.783, 21.253], [0.737, 8.168, 19.451], [2.046, 4.527, 23.21], [6.464, 6.113, 15.736], [3.415, 1.031, 21.736], [8.661, 4.532, 21.751], [10.106, 1.032, 23.27], [9.776, 2.784, 21.458], [0.752, 9.778, 22.843], [9.93, 4.988, 15.402], [8.663, 1.032, 21.748], [2.046, 1.028, 23.207], [0.232, 0.238, 13.625], [9.515, 4.563, 17.42], [1.997, 6.287, 21.257], [10.104, 8.029, 23.275], [7.248, 2.786, 21.264], [5.539, 4.175, 16.176], [10.189, 8.761, 17.06], [4.625, 0.374, 12.481], [5.892, 2.73, 14.532], [8.018, 5.892, 17.344], [3.646, 4.351, 12.189], [0.63, 6.54, 13.895], [9.547, 1.177, 14.458], [5.776, 4.398, 19.085], [9.468, 5.151, 12.855], [2.083, 7.47, 15.279], [1.409, 9.652, 15.426], [3.293, 6.619, 17.868], [10.197, 9.267, 12.953], [4.605, 7.826, 18.39], [0.136, 6.056, 18.237], [9.894, 7.736, 18.403], [5.161, 9.442, 17.851], [0.325, 3.12, 18.06], [3.149, 0.938, 19.622]]}, "run_times": ["melt and quench of 2 cells with the learned potential PET-MAD, 64 runs (164 atoms): 1,995 to 9,779 s each on 4 vCPUs (AMD EPYC, Intel Xeon).", "r²SCAN relaxation, 128 runs (164 atoms): 112 to 1,323 s each on 16 vCPUs (AMD EPYC, Intel Xeon).", "HSE06 single point, 4 runs (164 atoms): 465 to 847 s each on 16 vCPUs (AMD EPYC, Intel Xeon)."]}